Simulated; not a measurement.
{"formula": "SrIn6", "space_group": "P4/nbm", "property": "plasma frequency and Fermi velocity", "method": {"name": "r²SCAN", "program": "The DFT code and BoltzTraP2 26.3.1", "known_error": "In our tests on 28 metals, its plasma frequencies missed the measured ones by 13% in the median and were mostly too high, most of all in the magnets Fe and FeSn, at 1.7 and 2.6 times the measured."}, "notes": ["BoltzTraP2 interpolated the bands from 880 irreducible k-points. The sums over the Fermi surface are at 300 K, without spin–orbit coupling. The plasma frequency is Drude's, unscreened. All electrons are taken to have one mean free path λ, which isn't calculated. Correlations that make electrons heavier are left out."], "values": {"plasma_frequency_eV": 3.68, "rms_fermi_velocity_1e5_m_per_s": 6.16, "resistivity_times_mean_free_path_1e-16_ohm_m2": 24.5, "lowest_plasma_frequency_eV": 2.97, "highest_plasma_frequency_eV": 3.99, "resistivity_times_mean_free_path_along_best_axis_1e-16_ohm_m2": 21.4, "resistivity_times_mean_free_path_along_worst_axis_1e-16_ohm_m2": 34.8}, "structure": {"origin_choice": 2, "cell": {"a": 6.746, "c": 8.718}, "sites": [["Sr", "2c", 0.75, 0.25, 0], ["In", "4g", 0.25, 0.25, 0.163], ["In", "8m", 0.0698, 0.9302, 0.3534]], "relaxed_in": "r²SCAN", "starting_structure": "a calculated one from the Alexandria database"}, "ground_state": {"method": "r²SCAN", "program": "dft", "energy_above_hull_meV_per_atom": 0, "magnetic_order": "none"}, "notes_on_the_results": {"notes": ["The plasma frequency is 3.99 eV in the ab plane and 2.97 along c, with a root mean square of 3.68. On their own k-mesh, these sums have 0.39 states per eV and atom at the Fermi level.", "The resistivity times λ is 21.4 × 10⁻¹⁶ Ω m² in the ab plane and 34.8 along c, with a harmonic mean of 24.5."]}, "run_times": {"this_property": ["r²SCAN single point with band energies, 9 runs (14 atoms, 108 k-points): from 10 s (bands at 30 k-points) to 58 s (bands at 880 k-points) on 16 vCPUs, summing to 5.1 min.", "BoltzTraP2, band interpolation and Boltzmann transport, 5 runs (14 atoms): from 7 s (9 bands, 30 irreducible k-points) to 23 s (10 bands, 880 irreducible k-points) on 4 vCPUs (AMD EPYC), summing to 53 s.", "Together these used 85 vCPU-minutes."]}}